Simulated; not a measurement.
{"formula": "Ba5Sb2O2", "space_group": "C2/m", "property": "orbital make-up of the electronic states", "method": {"name": "r²SCAN+rVV10, with Löwdin's projections of the states", "program": "our DFT code", "known_error": "In our tests on 61 crystals, our DFT code and VASP agreed within 0.05 eV on a centre and 1 point on a share nine times in ten, but another choice of orbitals often changes a share by 10 to 60% of itself, and typically moves a centre by 0.1 eV, or by 0.3 for an early metal's d and 0.7 for a metal's p."}, "notes": ["Our DFT code projects the states on free atoms' orbitals, made orthogonal by Löwdin's method, and our own script averages over energy, so counts and shares are approximate.", "A shell's centre is the mean energy of the middle 80% of its filled states, over all its element's atoms, and its marks are the means around their 10% and 90% points. Its count includes its share of the bonds, so a formally empty shell has one too.", "What a shell has below the lowest energy that is counted, as in the 2s bands of N, O and F, is left out, so its count can be short.", "Energies are from the valence-band top, and states are counted down to −12 eV, or −17 for Ba 5p and Sb 5s. A shell may have gaps between its marks, so its centre is a mean and needn't be a level. Weight in a distant band can pull a mark far out, and the centre too.", "The shares of the highest filled and the lowest empty state are means over any states that are degenerate with them. Those within 0.3 eV can differ, since a flatter band nearby can outweigh that state.", "The rest of the states lies in shells that aren't named, such as most elements' outer s, or in no orbital, as between the atoms. Most metals' empty p shells aren't projected on, so their neighbours' counts and shares take in part of that weight.", "The empty d shell of Ba is projected on for the shares, and not for the counts.", "The d shell of Ba is wide enough to take in part of the neighbours' states, so its weight in the filled states can be too high.", "These states are calculated without spin–orbit coupling, which would split Ba 5p and Sb 5p.", "The remaining notes are on the crystal's structure and ground state.", "The gap in r²SCAN+rVV10 is typically 20 to 30% too narrow, by our tests."], "caution": "The crystal's structure or ground state is in some doubt; see the notes after the results.", "structure": {"cell": {"a": 14.133, "b": 5.565, "c": 7.988, "beta": 106.33}, "sites": [["Ba", "2a", 0, 0, 0], ["Ba", "4i", 0.145, 0, 0.5697], ["Ba", "4i", 0.3307, 0, 0.1038], ["Sb", "4i", 0.3993, 0, 0.7032], ["O", "4i", 0.1601, 0, 0.8885]], "relaxed_in": "r²SCAN+rVV10", "starting_structure": "a calculated one from the Alexandria database"}, "values": {"filled_shells": {"Ba 5p": {"electrons_per_atom": 5.9, "centre_eV": -13.01, "lower_mark_eV": -13.5, "upper_mark_eV": -12.4}, "Sb 5s": {"electrons_per_atom": 1.8, "centre_eV": -7.54, "lower_mark_eV": -7.8, "upper_mark_eV": -7.4}, "Sb 5p": {"electrons_per_atom": 4.8, "centre_eV": -0.7, "lower_mark_eV": -1.3, "upper_mark_eV": -0.2}, "O 2p": {"electrons_per_atom": 5.3, "centre_eV": -2.58, "lower_mark_eV": -3.0, "upper_mark_eV": -2.0}}, "shares_within_0.3_eV_of_the_valence_band_top_percent": {"Sb 5p": 70, "Ba 5d": 21, "O 2p": 3, "the rest": 6}, "shares_within_0.3_eV_of_the_conduction_band_bottom_percent": {"Ba 5d": 86, "Sb 5p": 3, "O 2p": 2, "the rest": 9}, "shares_of_the_highest_filled_state_percent": {"Sb 5p": 75, "Ba 5d": 17, "O 2p": 3, "Sb 5s": 1, "the rest": 4}, "shares_of_the_lowest_empty_state_percent": {"Ba 5d": 90, "Sb 5p": 3, "the rest": 6}}, "ground_state": {"method": "r²SCAN+rVV10", "program": "our DFT code", "energy_above_hull_meV_per_atom": 95, "magnetic_order": "none"}, "notes_on_the_results": {"notes": ["The highest energy at which Ba 5p holds most of the states is −12.12 eV, and the next band begins 4.30 eV above that.", "The remaining notes are on the crystal's structure and ground state.", "Another structure of this formula, one from Alexandria in space group P4/mmm, lies 53 meV per atom below the crystal."]}, "run_times": {"this_property": ["Our DFT code, r²SCAN+rVV10 single point with density of states, 2 runs (9 atoms, 100 k-points, 968-point k-mesh for the density of states): 40 to 45 s each on 16 vCPUs (AMD EPYC).", "Of these, the runs added for the analysis of the shells (methods run: r²SCAN+rVV10) used 11 vCPU-minutes.", "Of these, the runs added for the analysis of the band edges (methods run: r²SCAN+rVV10) used 12 vCPU-minutes.", "A calculation may also rest on runs that weren't added for it."]}}